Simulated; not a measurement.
{"subject": "Segregation of Ru in place of Ni to the Σ5 (310)[001] symmetric tilt boundary of NiAl (CsCl type)", "series": ["Guests in place of Ni at the Σ5 (310)[001] symmetric tilt boundary of NiAl (CsCl type), in which the guest changes", "Ru in place of Ni at the grain boundaries of NiAl (CsCl type), in which the boundary changes"], "method": "Plane-wave PAW r²SCAN, at a cutoff of 480 eV, with no spin–orbit coupling, zero-point energy or entropy. The periodic cell has 168 sites and one guest for every 0.78 nm² of the boundary, 8.6 Å from its images. Its size is fixed, and its second boundary, whose atoms are held, is 13.1 Å away. The learned potential PET-MAD proposed forms at the boundary from 33 starts. r²SCAN relaxed 4 of those forms, mostly the likeliest to be lowest. The perfect crystal, in a cell of 128 sites, was searched likewise. Throughout, the perfect crystal included, the guest replaces one Ni atom. It may prefer another sort of site, which isn't compared here. A guest beside a vacancy wasn't tried, and a large one may lie lower there. Relaxations ran to 0.015 eV/Å, looser than the program's default, on 5 k-points with a Gaussian smearing of 0.25 eV. Each energy is a single point on 28 k-points, at a smearing of 0.15 eV, with a search for lower electronic states, extrapolated to no smearing. In those the program solves a few k-points and interpolates to the rest, which isn't its default, and the search's trials take a coarser mesh. The other cells' meshes are about as dense. The other methods are such single points on r²SCAN's lowest structures, scaled to their own volume of NiAl: PBEsol (360 eV, lengths × 0.9993) and RPBE (360 eV, lengths × 1.0186). Neighbours are an element's atoms up to 1.25 times as far as its nearest. A Bader charge is left out where the program warned that the basins are ill-defined. A segregation energy is a form's energy less that of the guest's lowest form in the perfect crystal, so a negative one means that the boundary binds it. Whether the guest would dissolve or precipitate isn't tested.", "known_errors": "In our tests on 6 cases in conducting compounds, twice the area moved the lowest segregation energy by 0.03 eV on average (3% of the mean size, and at most 0.05 eV), and the change in the work of separation by 0.02 eV on average (2% of the mean size, and at most 0.03 eV). Harder searches on other potentials found a form over 0.05 eV lower, in the bulk or at the boundary, in 1 of 20 random cases, and on the faces in 1 of 20. The wider cells were of NiAl, RuAl and TiN, the searches were in those, ZrN and TaN, and neither had a silicide or an antisite.", "lab_check": "Too few measurements could be compared to pass or fail our segregation energies in conducting compounds. Against the only one, a loosely measured free energy in NiAl, r²SCAN bound the guest too strongly, by 438% of the measured size.", "clean_boundary": {"method": "r²SCAN", "crystal": "CsCl type", "sigma": 5, "disorientation_deg": 36.87, "energy_J_m2": 1.22, "excess_volume_A": 0.39, "work_of_separation_J_m2": 3.52, "roomiest_hole_radius_A": 2.18, "roomiest_hole_radius_in_the_bulk_A": 1.6, "repeat_in_coincidence_cells": 1, "found_by": "A search of 664 trials on interatomic potentials, ranked by the learned PET-MAD, varied the grains' slide, the boundary's number of atoms and its repeat, at the crystal's composition. r²SCAN relaxed the lowest candidates, and this is the lowest of those that ended soundly, or the simplest that ties with it."}, "in_the_perfect_crystal": [{"form": "in place of Ni", "r²SCAN": {"site_without_the_guest": {"neighbours": "8 Al at a mean 2.48 Å and 6 Ni at a mean 2.86 Å", "Voronoi_volume_A3": 11.7}, "guest_to_neighbours_A": {"Al": [2.51, 2.51, 2.51, 2.51, 2.51, 2.51, 2.52, 2.52], "Ni": [2.86, 2.86, 2.86, 2.86, 2.86, 2.86]}, "guest_Voronoi_volume_A3": 12.1, "largest_move_of_the_host_A": 0.04, "guest_Bader_charge_e": -3.12}}], "at_the_boundary": [{"form": "in place of Ni, on the plane (the roomiest site)", "such_places_per_nm2": 3.86, "r²SCAN": {"site_without_the_guest": {"neighbours": "8 Al at a mean 2.55 Å and 6 Ni at a mean 3.01 Å", "Voronoi_volume_A3": 13.4}, "guest_to_neighbours_A": {"Al": [2.57, 2.57, 2.57, 2.57, 2.58, 2.58, 2.58, 2.58], "Ni": [2.92, 2.92, 3.03, 3.03, 3.1, 3.1]}, "guest_Voronoi_volume_A3": 13.7, "largest_move_of_the_host_A": 0.07, "guest_Bader_charge_e": -3.29, "segregation_energy_eV": -0.4}}, {"form": "in place of Ni, 3.0 Å from the plane (the tightest site)", "such_places_per_nm2": 7.71, "r²SCAN": {"site_without_the_guest": {"neighbours": "8 Al at a mean 2.47 Å and 6 Ni at a mean 2.89 Å", "Voronoi_volume_A3": 11.7}, "guest_to_neighbours_A": {"Al": [2.46, 2.46, 2.5, 2.5, 2.54, 2.54, 2.56, 2.56], "Ni": [2.79, 2.88, 2.89, 2.89, 2.92, 2.99]}, "guest_Voronoi_volume_A3": 12.2, "largest_move_of_the_host_A": 0.08, "segregation_energy_eV": 0.02}}, {"form": "in place of Ni, 2.0 Å from the plane", "such_places_per_nm2": 7.71, "r²SCAN": {"site_without_the_guest": {"neighbours": "8 Al at a mean 2.51 Å and 5 Ni at a mean 2.86 Å", "Voronoi_volume_A3": 12.3}, "guest_to_neighbours_A": {"Al": [2.48, 2.49, 2.52, 2.52, 2.56, 2.56, 2.61, 2.61], "Ni": [2.8, 2.9, 2.9, 2.92, 2.93]}, "guest_Voronoi_volume_A3": 12.8, "largest_move_of_the_host_A": 0.05, "segregation_energy_eV": 0.02}}, {"form": "in place of Ni, 1.2 Å from the plane", "such_places_per_nm2": 7.71, "r²SCAN": {"site_without_the_guest": {"neighbours": "5 Ni at a mean 2.71 Å and 6 Al at a mean 2.48 Å", "Voronoi_volume_A3": 12.6}, "guest_to_neighbours_A": {"Ni": [2.39, 2.83, 2.88, 2.91, 2.91], "Al": [2.48, 2.48, 2.49, 2.49, 2.62, 2.62]}, "guest_Voronoi_volume_A3": 13.4, "largest_move_of_the_host_A": 0.15, "segregation_energy_eV": 0.28}}], "lowest_form": {"segregation_energy_eV": {"r²SCAN": -0.4, "PBEsol": -0.36, "RPBE": -0.3}, "agreement": "The methods agree on the sign. In r²SCAN, PBEsol and RPBE the boundary binds the guest. They span 0.10 eV, or 25% of the largest."}, "cohesion": {"method": "The cell is parted at the weakest cut that was found for the clean boundary (others may be as weak) by 13 Å of vacuum, with a dipole correction, and relaxed. The change in the work of separation is the guest's energy on the faces less that in its lowest form at the boundary (Rice and Wang's measure), so a positive one strengthens it and a negative one embrittles it. This is ideal brittle parting, with no plasticity, and it matters only as far as the guest gathers there. r²SCAN relaxed 4 of the potential's forms on the faces.", "lab_check": "Too few measurements could be compared to pass or fail our changes to cohesion in conducting compounds. r²SCAN had the right sign for 0 of 2 guests that mechanical tests find to strengthen NiAl's boundaries, or for 2 of 2 with the guest left where the cut finds it. No other compound was checked.", "doubts": ["Some of these results are doubtful; see the notes after them."], "with_the_guest_in_its_lowest_form_on_or_just_under_either_face": {"form": "in place of Ni, 1.6 Å beneath the outermost plane of a face that ends in Al and Ni", "r²SCAN": {"site_without_the_guest": {"neighbours": "8 Al at a mean 2.50 Å and 5 Ni at a mean 2.90 Å", "Voronoi_volume_A3": 12.4}, "guest_to_neighbours_A": {"Al": [2.47, 2.47, 2.53, 2.53, 2.57, 2.57, 2.61, 2.61], "Ni": [2.87, 2.88, 2.91, 2.91, 3.02]}, "guest_Voronoi_volume_A3": 13.1, "largest_move_of_the_host_A": 0.09, "guest_Bader_charge_e": -3.23, "change_in_work_function_eV": -0.05, "segregation_energy_eV": -0.25}, "change_in_work_of_separation_eV_per_guest": {"r²SCAN": 0.15, "PBEsol": 0.14, "RPBE": 0.11}, "at_this_coverage": {"r²SCAN": {"J_m2": 0.03, "percent_of_the_clean_work": 0.9}}, "agreement": "The methods agree on the sign. In r²SCAN, PBEsol and RPBE it raises the work of separation of the boundary. They span 0.04 eV, or 27% of the largest."}, "with_the_guest_left_where_that_cut_finds_it": {"form": "in place of Ni, 1.7 Å beneath the outermost plane of a face that ends in Ni, though open to the vacuum", "r²SCAN": {"site_without_the_guest": {"neighbours": "6 Al at a mean 2.41 Å and 4 Ni at a mean 2.81 Å"}, "guest_to_neighbours_A": {"Al": [2.46, 2.46, 2.47, 2.47, 2.48, 2.48], "Ni": [2.85, 2.86, 2.9, 2.9]}, "largest_move_of_the_host_A": 0.09, "guest_Bader_charge_e": -2.73, "change_in_work_function_eV": 0.01, "segregation_energy_eV": 0.24}, "change_in_work_of_separation_eV_per_guest": {"r²SCAN": 0.64, "PBEsol": 0.63, "RPBE": 0.53}, "at_this_coverage": {"r²SCAN": {"J_m2": 0.13, "percent_of_the_clean_work": 3.7}}, "agreement": "The methods agree on the sign. In r²SCAN, PBEsol and RPBE it raises the work of this parting, which isn't the easiest. They span 0.11 eV, or 17% of the largest."}, "notes_on_the_results": {"doubts": ["In r²SCAN, on the faces, the cell without the guest is magnetic, which may be an artefact."]}}, "structure": {"about": "The lowest form at the boundary, relaxed in r²SCAN, in Å, from the guest outwards. The boundary is normal to z.", "cell": [[8.591, 0.0, 0.0], [0.0, 9.056, 0.0], [0.0, 0.0, 26.144]], "atoms": "Ru 0.00 0.00 0.00; Al 1.44 -1.70 -1.28; Al -1.44 -1.70 -1.28; Al -1.44 -1.70 1.28; Al 1.44 -1.70 1.28; Al -1.45 1.02 1.87; Al 1.46 1.02 1.87; Al 1.45 1.02 -1.87; Al -1.46 1.02 -1.87; Ni 2.92 0.04 0.00; Ni -2.92 0.04 0.00; Ni 0.00 -0.73 -2.94; Ni 0.00 -0.74 2.94; Ni 0.00 2.87 1.18; Ni 0.00 2.87 -1.18; Ni 0.00 -3.58 2.01; Ni 0.00 -3.58 -2.01; Ni 0.00 1.91 3.76; Ni 0.00 1.91 -3.76; Ni 2.87 -0.77 -2.99; Ni -2.87 -0.77 -2.99; Ni 2.87 -0.77 2.99; Ni -2.87 -0.77 2.99; Ni -2.88 2.88 1.18; Ni 2.88 2.88 -1.18; Ni 2.88 2.88 1.18; Ni -2.88 2.88 -1.18; Al -1.43 -4.40 0.00; Al 1.43 -4.40 0.00; Al -4.29 -1.69 1.28; Al 4.30 -1.69 -1.28; Al 4.29 1.01 -1.89; Al 4.30 1.01 1.89; Al 1.42 -2.61 3.85; Al 1.42 -2.61 -3.85; Al -1.43 -2.61 3.85; Al -1.43 -2.61 -3.85; Al -1.44 3.72 2.92; Al 1.44 3.72 2.92; Al 1.44 3.72 -2.92; Al -1.44 3.72 -2.92; Al 1.43 0.12 4.74; Al -1.43 0.12 4.74; Al 1.43 0.12 -4.74; Al -1.43 0.12 -4.74; Ni 2.86 -3.55 -2.00; Ni -2.86 -3.55 -2.00; Ni -2.86 -3.55 2.00; Ni 2.86 -3.55 2.00; Ni 2.86 1.89 3.75; Ni -2.87 1.89 3.75; Ni 2.86 1.90 -3.75; Ni -2.87 1.90 -3.75; Ni 0.00 -1.68 5.67; Ni 0.00 -1.68 -5.67; Al -4.30 -4.38 0.00; Al 4.29 -2.62 -3.86; Al 4.29 -2.62 3.86; Al -4.30 3.74 2.93; Al 4.29 3.74 -2.93; Al 4.29 0.12 4.75; Al 4.29 0.12 -4.75; Al 1.43 2.80 5.60; Al -1.43 2.80 5.60; Al 1.43 2.80 -5.60; Al -1.44 2.80 -5.60; Ni 0.00 -4.43 4.73; Ni 0.00 -4.43 -4.73; Ni 2.86 -1.69 -5.68; Ni 2.86 -1.69 5.68; Ni -2.86 -1.69 5.68; Ni -2.86 -1.69 -5.68; Ni 0.00 1.01 6.54; Ni 0.00 1.01 -6.54; Ni 2.86 -4.43 4.73; Ni 2.86 -4.43 -4.73; Ni -2.86 -4.43 4.73; Ni -2.86 -4.43 -4.73; Ni 2.86 1.01 6.54; Ni -2.86 1.01 6.54; Ni 2.86 1.01 -6.54; Ni -2.86 1.01 -6.54; Al 1.43 -3.51 6.54; Al -1.43 -3.51 6.54; Al 1.43 -3.51 -6.54; Al -1.43 -3.51 -6.54; Al 4.29 2.80 5.60; Al 4.29 2.80 -5.60; Al 1.43 -0.78 7.48; Al -1.43 -0.78 7.48; Al 1.43 -0.78 -7.48; Al -1.43 -0.78 -7.48; Ni 0.00 3.71 7.40; Ni 0.00 3.71 -7.40; Al 4.29 -3.52 6.54; Al 4.29 -3.52 -6.54; Al 4.29 -0.78 7.48; Al 4.29 -0.78 -7.49; Al 1.43 1.90 8.34; Al -1.44 1.90 8.34; Al 1.43 1.90 -8.34; Al -1.44 1.90 -8.34; Ni 0.00 -2.60 8.36; Ni 0.00 -2.60 -8.36; Ni 2.86 3.71 7.40; Ni -2.86 3.71 7.40; Ni 2.86 3.71 -7.40; Ni -2.87 3.71 -7.40; Ni 2.86 -2.60 8.35; Ni -2.87 -2.60 8.35; Ni 2.86 -2.60 -8.35; Ni -2.86 -2.60 -8.35; Ni 0.00 0.13 9.33; Ni 0.00 0.13 -9.34; Al 4.29 1.91 8.33; Al 4.29 1.90 -8.34; Ni 2.86 0.13 9.33; Ni -2.87 0.13 9.33; Ni 2.86 0.13 -9.34; Ni -2.87 0.13 -9.34; Al 1.43 -4.42 9.22; Al -1.43 -4.42 9.22; Al 1.43 -4.42 -9.23; Al -1.43 -4.42 -9.23; Al 1.43 -1.70 10.16; Al -1.44 -1.70 10.16; Al 1.43 -1.70 -10.16; Al -1.44 -1.70 -10.16; Ni 0.00 2.78 10.10; Ni 0.00 2.78 -10.11; Ni 2.86 2.78 10.10; Ni -2.87 2.78 10.10; Ni 2.86 2.78 -10.11; Ni -2.87 2.78 -10.11; Al 4.29 -4.42 9.22; Al 4.29 -4.42 -9.23; Al 4.29 -1.70 10.16; Al 4.29 -1.70 -10.16; Al 1.43 1.02 11.22; Al -1.44 1.02 11.22; Al 1.43 1.02 -11.22; Al -1.44 1.02 -11.22; Ni 0.00 -3.47 11.06; Ni 0.00 -3.47 -11.07; Ni 0.00 -0.85 11.89; Ni 0.00 -0.85 -11.89; Ni 2.86 -3.47 11.06; Ni -2.87 -3.47 11.06; Ni 2.86 -3.47 -11.07; Ni -2.87 -3.47 -11.07; Al 4.29 1.02 11.22; Al 4.29 1.02 -11.22; Ni 2.86 -0.85 11.89; Ni -2.87 -0.85 11.89; Ni 2.86 -0.85 -11.89; Ni -2.87 -0.85 -11.89; Al 1.43 3.72 11.80; Al -1.44 3.72 11.80; Al 1.43 3.72 -11.80; Al -1.44 3.72 -11.80; Al 4.29 3.72 11.80; Al 4.29 3.72 -11.80; Ni 0.00 2.02 13.07; Al 1.43 -2.65 13.07; Al -1.44 -2.65 13.07; Ni 2.86 2.02 13.07; Ni -2.87 2.02 13.07; Al 4.29 -2.65 13.07"}, "run_times": ["relaxations with the learned potential PET-MAD, which propose the guest's sites, 3 runs (128 to 168 atoms): 31 to 224 s each on 16 vCPUs (AMD EPYC).", "r²SCAN relaxation, 8 runs (128 to 168 atoms): 86 to 316 s each on 8 vCPUs (AMD EPYC, Intel Xeon).", "r²SCAN single point, with a search for lower electronic states, in the DFT code, 6 runs (128 to 168 atoms): 30 to 106 s each on one H200.", "PBEsol stresses of the perfect crystal, for its lattice, in the DFT code (2 atoms): 5 s on 16 vCPUs (AMD EPYC).", "PBEsol single point, with a search for lower electronic states, in the DFT code (128 atoms): 19 s on one H100.", "PBEsol single point, with a search for lower electronic states, in the DFT code (128 atoms): 56 s on 16 vCPUs (AMD EPYC).", "RPBE stresses of the perfect crystal, for its lattice, in the DFT code (2 atoms): 7 s on 16 vCPUs (AMD EPYC).", "RPBE single point, with a search for lower electronic states, in the DFT code, 5 runs (128 to 168 atoms): 20 to 41 s each on one H200.", "RPBE single point, with a search for lower electronic states, in the DFT code (128 atoms): 88 s on 16 vCPUs (AMD EPYC).", "r²SCAN single point, with a search for lower electronic states, in the DFT code, 4 runs (168 atoms): 43 to 107 s each on one H100.", "PBEsol single point, with a search for lower electronic states, in the DFT code, 5 runs (168 atoms): 26 to 38 s each on one H200.", "r²SCAN relaxation, 4 runs (168 atoms): 21 to 26 s each on one H200.", "r²SCAN relaxation, 2 runs (168 atoms): 34 to 36 s each on one H100.", "RPBE single point, with a search for lower electronic states, in the DFT code (168 atoms): 38 s on one H100."]}